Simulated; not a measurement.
{"formula": "DyNiAl", "space_group": "P-62m", "property": "electric field gradients and quadrupole couplings", "method": {"name": "r²SCAN", "program": "our DFT code", "known_error": "In our tests on 74 crystals, 83 quadrupole couplings of various elements lay typically 10% from the measured ones, and within 25% four times in five, though small ones can be far off."}, "notes": ["The gradients are for atoms at rest. Vzz is the tensor's principal value of largest size. A coupling is the size of eQVzz/h, for the isotope's tabulated quadrupole moment Q (Stone, IAEA, INDC(NDS)-0833, 2021). A site's number counts its element's sites in the structure's order.", "In our tests on five metals of lanthanides with 4f in the core, each relaxed in both codes, our DFT code's and VASP's gradients at atoms other than the lanthanide and Pt differed by up to a quarter, and small ones and their asymmetries by more.", "Any hyperfine field from the 4f moments of Dy is left out.", "The remaining notes are on the crystal's structure and ground state.", "A real form can lie above another if it is made at high pressure or temperature. DFT can also misrank two forms, as r²SCAN puts rutile above anatase, and hcp Co above bcc.", "Dy is calculated as trivalent, with its 4f electrons held in the core, so their moment and levels are left out. Its PAW file is pslibrary's, regenerated with an added f projector that was set by agreement with VASP."], "caution": "Some of these results are doubtful; see the notes after them.", "structure": {"cell": {"a": 6.895, "c": 3.891}, "sites": [["Dy", "3f", 0.4178, 0, 0], ["Ni", "1a", 0, 0, 0], ["Ni", "2d", "1/3", "2/3", 0.5], ["Al", "3g", 0.7668, 0, 0.5]], "relaxed_in": "r²SCAN", "starting_structure": "a calculated one from the Materials Project"}, "values": {"sites": {"Dy": {"Vzz_1e21_V_per_m2": null}, "Ni1": {"Vzz_1e21_V_per_m2": -0.27, "asymmetry": 0.0, "isotope": "61Ni", "quadrupole_coupling_size_MHz": 1.05, "highest_NQR_line_MHz": 0.525}, "Ni2": {"Vzz_1e21_V_per_m2": 6.87, "asymmetry": 0.0, "isotope": "61Ni", "quadrupole_coupling_size_MHz": 26.9, "highest_NQR_line_MHz": 13.4}, "Al": {"Vzz_1e21_V_per_m2": -0.6, "asymmetry": 0.69, "Vzz_axis": "along c", "isotope": "27Al", "quadrupole_coupling_size_MHz": 2.12, "highest_NQR_line_MHz": 0.589}}}, "ground_state": {"method": "r²SCAN", "program": "our DFT code", "energy_above_hull_meV_per_atom": 7, "magnetic_order_without_4f_moments": "none"}, "notes_on_the_results": {"notes": ["In 10²¹ V/m², Vzz comes out as +6.87 (asymmetry 0.87) at Dy. That isn't given as a value, since the 4f electrons are frozen as a round shell, which leaves out their own gradient.", "By Löwdin's projections, Al's p orbital along the axis of Vzz holds 0.86 electrons, and the two across it 0.80 each on average. These counts move charge from anions to cations, so they compare only between sites with like neighbours, and to about 0.03 electron. In our tests an imbalance of under 0.2 electron followed the gradient poorly.", "The gradient at Ni1 and Ni2 is less sure than the known error says. In our repeats of gradients over 0.3 × 10²¹ V/m² that passed our other checks, our DFT code's and VASP's sizes differed by over a quarter at 17 of 48 sites of Ni and 12 of 44 of Ir, against 4% of all others.", "At Ni1 and Ni2, a coarser mesh of k-points may change the gradient by up to a quarter, or by 0.04 × 10²¹ V/m² where it is small.", "Where the asymmetry is near 1, Vzz's sign and axis say little.", "The remaining notes are on the crystal's structure and ground state.", "The crystal lies 7 meV per atom above another structure of this formula, one built by analogy with a form of DyNiGa, in space group Pnma."]}, "run_times": {"this_property": ["Our DFT code, r²SCAN single point with electric field gradients (9 atoms, 3,024 k-points): 18 s on 16 vCPUs (AMD EPYC).", "Our DFT code, r²SCAN single point with electric field gradients (9 atoms, 1,296 k-points): 40 s on 4 vCPUs (AMD EPYC).", "Our DFT code, r²SCAN single point (9 atoms, 637 k-points): 34 s on 4 vCPUs (AMD EPYC).", "Together these used 9.7 vCPU-minutes."]}}